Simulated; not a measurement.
{"formula": "CoAgAl2", "space_group": "P4/mmm", "property": "magnetocrystalline anisotropy and orbital moments", "method": {"name": "r²SCAN with spin–orbit coupling, in the projected form, by second variation, summed by tetrahedra", "program": "dft", "known_error": "On 20 ferromagnetic metals in our tests, given their measured structures and orders, it had the measured easy direction for 16 and the anisotropy constant within a factor of two for 10, but another order can reverse its sign. r²SCAN has no unique form for spins that can tilt. On 60 random magnets with small cells, in the DFT code but with smearing, older PAW data and coarser k-meshes, the spin–orbit part in its multicollinear form, which we trust less, differed from the projected form's by a median of 21%, and had the other sign for 6. In the projected form, second variation came within 10% of self-consistent runs for 56 of the 58 of those that had both."}, "notes": ["The anisotropy is for 0 K, and includes the dipolar energy. We haven't tested the orbital moments against measurements.", "The remaining notes are on the crystal's structure and ground state.", "r²SCAN puts the magnetic metals Cr, Fe and Co too low in energy beside many of their compounds, so one that has been made can seem unstable, most of all where that element is among its competing phases.", "r²SCAN can give a metal moments that are too large, or that the real one lacks, and can choose the wrong order."], "caution": "The crystal's structure or ground state is in some doubt; see the notes after the results.", "values": {"anisotropy_constant_MJ_per_m3": -0.046, "anisotropy_energy_meV_per_magnetic_atom": -0.016, "easy_plane_at_right_angles_to": "c", "direction_is_clear_of_the_k_point_error": true, "orbital_moments_μB": {"spins along c": {"Co": 0.024}, "spins along a": {"Co": 0.023}}}, "structure": {"cell": {"a": 2.887, "c": 6.616}, "sites": [["Co", "1a", 0, 0, 0], ["Ag", "1b", 0, 0, 0.5], ["Al", "2h", 0.5, 0.5, 0.2068]], "relaxed_in": "r²SCAN", "starting_structure": "a calculated one from the Alexandria database"}, "ground_state": {"method": "r²SCAN", "program": "dft", "energy_above_hull_meV_per_atom": 43, "magnetic_order": "antiferromagnetic", "kind_of_order_is_decided_in_this_method": false}, "notes_on_the_results": {"notes": ["In the calculated order, spins are parallel out to 6.45 Å, and opposed in all of the Co–Co pairs at 6.62 Å and in all at 7.22 Å. The real crystal's pattern can be another.", "Spin–orbit coupling is added to the collinear state by second variation. In r²SCAN the spin moments within atomic spheres are Co ±0.81 μB.", "The spins lie in the plane at right angles to c. Along c they cost 0.0157 meV per magnetic atom more, so K = −0.046 MJ/m³, to within about 0.007 from the k-points and how they are summed.", "In meV per magnetic atom, the energy along a less that along c is made of −0.0084 from spin–orbit coupling in second variation with smearing, −0.0003 from removing the smearing and −0.0070 from the dipolar fields between the atoms (without a sample's shape). Half the change in each element's spin–orbit energy is Co −0.0097, Ag +0.0003, Al +0.0002. That splits what two elements cause together equally between them, and would add up to the first part if second order were exact.", "Orbital moments are means over a site's atoms, projected on orthogonalised (Löwdin) atomic orbitals, in second variation, and positive where parallel to the atom's spin.", "The dipolar part is summed over the spin density of the run without spin–orbit coupling. It leaves out each atom's field on itself, taking an atom to be all the points that lie nearest to it. With touching spheres as the atoms, it would be −0.0068 meV per magnetic atom, in place of −0.0070.", "In its projected form, r²SCAN sees the spin density only along the direction that is being tested, so a tilt of the spins away from that direction has no exchange field.", "The finest k-mesh has 4,056 points. The directions' energies are summed on it by tetrahedra, which have no smearing but converge more slowly with the k-mesh. The density, the spin and orbital moments and the elements' shares have a Gaussian smearing of 0.1 eV. The PAW data and the cutoff, of 561 eV, are the defaults of the DFT code.", "The remaining notes are on the crystal's structure and ground state.", "The magnetic order is undecided, since the lowest states are too close to rank with confidence."]}, "run_times": {"this_property": ["r²SCAN single point (8 atoms, 507 k-points, spin-polarised): 18 s on 4 vCPUs (Intel Xeon).", "NumPy and SciPy, dipolar sum over the spin density: 4 s on 4 vCPUs (Intel Xeon).", "r²SCAN single point with force-theorem magnetic anisotropy, continued from the converged state (8 atoms, 507 k-points, 4,056-point k-mesh for the non-self-consistent bands, spin-polarised): 2.4 min on 4 vCPUs (Intel Xeon).", "Together these used 11 vCPU-minutes."]}}